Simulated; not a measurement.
{"formula": "Cu2In2TeS3", "space_group": "C2", "property": "point defect", "of": {"defect": "Sn on In's site"}, "method": {"name": "r²SCAN supercell at one k-point, searched from several starting structures in PBEsol, corrected for its size, and set against HSE06's band edges", "program": "VASP 6.6.1, with our DFT code for the band edges and the permittivity, and pydefect 0.10.1 for the correction"}, "notes": ["Charges from +1 to −1 were calculated, in a supercell of 48 atoms whose images lie 10.7 Å apart. There, at one mean-value k-point, away from Γ, VASP relaxed nine defect structures with PBEsol, and then, with r²SCAN, the best at each charge that the defect held. A relaxation stops, often at its first step in the second functional, once it is predicted to gain under 4 meV more in the first or 8 meV in the second, and that gain is counted. One that runs out of steps may have up to 50 meV left. The size correction (after Kumagai and Oba) uses a static permittivity of 11.4 to 12.5 by axis, from our DFT code's perturbation theory with r²SCAN. That functional gives this crystal a direct gap of only 0.34 eV, so the permittivity is a rough one, from a coarse k-mesh that avoids the points of high symmetry.", "The remaining notes are on the crystal's structure and ground state.", "r²SCAN puts Cu's and Ag's filled d levels too high, so such a compound's gap is typically 0.6 to 1.1 eV too narrow, and can close."], "caution": "Some of these results are doubtful; see the notes after them.", "values": {"host_band_gap_eV": 1.04, "stable_charges": [1, 0, -1], "transition_levels": [{"charges": "+1/0", "above_valence_band_eV": 0.85, "below_conduction_band_eV": 0.19}, {"charges": "0/-1", "above_valence_band_eV": 0.99, "below_conduction_band_eV": 0.05}], "formation_energy_with_fermi_level_at_valence_band_top_eV": {"+1": -0.16, "0": 0.7, "-1": 1.69}, "formation_energy_with_fermi_level_in_mid_gap_eV": 0.36, "growth_for_these_energies": {"favours_the_defect": "most", "chemical_potentials_from_elements_at_0_K_eV": {"Sn": -0.22, "In": -0.87}, "in_equilibrium_with": ["the phases into which the crystal would decompose, in its place", "solid CuInTe₂ from the Materials Project", "solid SnTe from the Materials Project", "solid Cu₅Sn₂Te₇ from the Materials Project"]}, "unpaired_electrons": {"+1": 0, "0": 1, "-1": 0}, "capture_of_a_carrier": {"charge_before": 0, "captures": "hole", "zero_phonon_line_eV": 0.85, "relaxation_energy_eV": 0.37, "mean_phonon_energy_meV": 17, "huang_rhys_factor": 21.9, "classical_barrier_to_nonradiative_capture_eV": 0.16, "emission_peak_if_radiative_eV": 0.49, "emission_width_at_300_K_eV": 0.33}}, "structure": {"cell": {"a": 12.778, "b": 5.715, "c": 5.678, "beta": 116.22}, "sites": [["Cu", "4c", 0.1382, 0, 0.415], ["In", "4c", 0.1297, 0.4597, 0.8648], ["Te", "2a", 0, 0.7695, 0], ["S", "2b", 0, 0.1974, 0.5], ["S", "4c", 0.2498, 0.7282, 0.7255]], "relaxed_in": "r²SCAN", "starting_structure": "a calculated one from the Open Quantum Materials Database"}, "ground_state": {"method": "r²SCAN", "program": "our DFT code", "energy_above_hull_meV_per_atom": 29, "magnetic_order": "none"}, "notes_on_the_results": {"notes": ["Aligned by the mean electrostatic potential, HSE06's valence-band top lies 0.59 eV below r²SCAN's, and its conduction-band bottom 0.11 eV above r²SCAN's, whose gap is 0.35 eV with the supercell's settings. These values leave out spin–orbit coupling, which narrows the ground state's gap by 0.02 eV. Unless it is said below, a deep level stays put while those edges move, so its depth changes by that edge's shift.", "At a charge of +1, it has 3 S at 2.48 to 2.52 Å and 1 Te at 2.76 Å, where In had 3 S at 2.50 to 2.53 Å and 1 Te at 2.76 Å. At a charge of 0, with one unpaired electron and 63% of the atoms' spin on one Sn and three S, it has 3 S at 2.61 to 2.66 Å and 1 Te at 2.86 Å, where In had 3 S at 2.50 to 2.53 Å and 1 Te at 2.76 Å, and lies 0.3 Å off the site. At a charge of −1, it has 3 S at 2.71 to 2.76 Å, 1 Cu at 3.00 Å and 1 Te at 3.03 Å, where In had 3 S at 2.50 to 2.53 Å and 1 Te at 2.76 Å, and lies 0.7 Å off the site.", "These energies put the crystal 29 meV per atom above its competing phases of other formulas, which is within the functional's error, so it is taken as level with them, which narrows the chemical potentials' range or fixes them.", "At a charge of 0 the defect can capture a hole from the valence-band top, which frees 0.85 eV. The atoms then move, by 5.7 amu^½ Å in mass-weighted distance, and give 0.37 eV to phonons, so the emission peaks at 0.49 eV. By the forces that set off that motion, the phonons' mean energy is 17 meV, and so the Huang–Rhys factor is 22. That makes the band 0.18 eV wide at half its height in the cold, and 0.33 eV at 300 K. The two states' parabolas cross 0.16 eV up, which is the classical barrier to capture without light. Any error in HSE06's gap passes into these energies. Stiff modes rule the phonons' mean energy, so the Huang–Rhys factor is a lower bound. In our tests in GaN, this method's emission peaks were 0.15 to 0.9 eV too low.", "Not every starting structure settled in the search for a distortion that traps an electron at a charge of +1, so a lower state at a charge of 0 may have been missed.", "With the Fermi level less than 0.16 eV above the valence-band top its energy is below zero, so it would form until it had pushed the Fermi level back.", "The level (0/−1) lies inside r²SCAN's own conduction band, and would leave the gap if it moved with that edge to HSE06's. The level (0/−1) lies so near the conduction-band bottom that the charge −1 may not be stable. The charge 0 is stable by only 0.07 eV, which is within this method's error, so it may not be stable at all. Only the nearest neighbours are listed, so longer bonds may be left out."], "on_the_method": {"known_error": "Twenty donors' levels were 0.15 eV from measured ones on average, but the seven deeper than 0.1 eV were 0.4 off and the worst 1.4; formation energies were 0.5 eV off for Schottky and Frenkel pairs, nearly all in halides, and a like calculation of neutral oxygen vacancies was 0.8 eV off."}}, "run_times": {"this_property": ["Our DFT code, r²SCAN single point (8 atoms, 48 k-points): 7 s on 4 vCPUs (Intel Xeon 6975P-C).", "Our DFT code, HSE06 single point (8 atoms, 75 k-points): 71 s on 16 vCPUs (AMD EPYC).", "Our DFT code, r²SCAN single point with band energies (8 atoms, 5×5×5 k-mesh, bands at 4 k-points): 12 s on 4 vCPUs (AMD EPYC).", "Our DFT code, r²SCAN DFPT permittivity and Born charges with their ground state (8 atoms, 48 k-points): 5.6 min on 4 vCPUs (Intel Xeon 6975P-C).", "Our DFT code, r²SCAN DFPT Γ-point phonons with their ground state (8 atoms, 48 k-points): 58 min on 4 vCPUs (Intel Xeon 6975P-C).", "pydefect, finite-size charge corrections, 10 runs: 2 to 3 s each on 4 vCPUs (Intel Xeon), summing to 25 s.", "Its runs, timed or not, include those on the perfect crystal, and any on an element, but not those behind its hull of competing phases."]}}